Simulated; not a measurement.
{"formula": "NaLi2Cu2O4", "space_group": "C2/m", "property": "band gap", "method": {"name": "HSE06, without phonons or spin–orbit coupling", "program": "dft", "known_error": "In our tests on nine magnetic oxides of copper, HSE06's gap was always wider than the measured one, by 1.4 eV on average."}, "notes": ["Whether the gap is direct is judged in the zone of the magnetic cell, which is 4 times as large as the crystal's primitive cell and folds its bands.", "HSE06 can hold up moments and open a false gap in a compound of more than divalent copper that is really a metal.", "The remaining notes are on the crystal's structure and ground state.", "r²SCAN can choose the wrong magnetic order, or give one to a crystal that really has none."], "caution": "The crystal's structure or ground state is in some doubt; see the notes after the results.", "values": {"band_gap_eV": 1.68, "gap_type": "indirect", "least_direct_gap_eV": 1.89, "sizes_of_the_largest_moments_within_atomic_spheres_μB": {"Cu": 0.71}}, "structure": {"cell": {"a": 10.189, "b": 2.8, "c": 7.537, "beta": 118.93}, "sites": [["Na", "2a", 0, 0, 0], ["Li", "4i", 0.3601, 0, 0.617], ["Cu", "4i", 0.1602, 0, 0.7498], ["O", "4i", 0.2465, 0, 0.3202], ["O", "4i", 0.4344, 0, 0.1916]], "relaxed_in": "r²SCAN", "starting_structure": "a calculated one, made by putting other elements into a structure from the Materials Project or the Crystallography Open Database and relaxing it with the learned potential PET-OMat"}, "ground_state": {"method": "r²SCAN", "program": "dft", "energy_above_hull_meV_per_atom": 0, "band_gap_eV": 0.06, "magnetic_order": "antiferromagnetic"}, "notes_on_the_results": {"notes": ["The remaining notes are on the crystal's structure and ground state.", "In its magnetic order, a distortion shifts atoms by up to 0.06 Å, which is averaged out in the structure that is given."]}, "run_times": {"this_property": ["HSE06 single point with band energies, 2 runs (36 atoms, 24 k-points, spin-polarised): 82 s (bands at 4 k-points) and 2.9 min (bands at 7 k-points) on 16 vCPUs."]}}